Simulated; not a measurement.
{"formula": "Tl2HgTeSe", "space_group": "P2_1/m", "property": "relaxed structure and formation energy", "method": {"name": "r²SCAN+rVV10", "program": "our DFT code"}, "notes": ["A learned potential took the relaxation's first steps, and DFT finished it. No distortion of lower symmetry was looked for, except any that an order of spins or orbitals brings, so the crystal may be unstable against one.", "The values with spin–orbit coupling rest on a further run, with no atom moved. All the others leave it out. In our tests on six compounds, our DFT code and VASP differed by 0.01 eV per atom on average in the coupling's effect on the formation energy.", "The hull is built from a list of measured and predicted phases of these elements, in the same method. Most of those were relaxed by a learned potential and then loosely by DFT, which in a few left the potential's cell as it was.", "Without spin–orbit coupling, which lowers free atoms of Tl, Pb, Bi and Po, the cohesive energy is too high.", "A label such as Tl1 counts that element's sites, in the structure's order.", "Our list of phases has no other structure of this formula, so none was compared.", "Without spin–orbit coupling, a narrow gap in r²SCAN+rVV10 of a compound of Sb, Te, Hg or Tl can be too wide as well as too narrow."], "caution": "Some of these results are doubtful; see the notes after them.", "structure": {"cell": {"a": 7.618, "b": 4.62, "c": 8.88, "beta": 96.4}, "sites": [["Tl", "2e", 0.0853, 0.25, 0.3865], ["Tl", "2e", 0.2781, 0.25, 0.9814], ["Hg", "2e", 0.5744, 0.25, 0.6664], ["Te", "2e", 0.6398, 0.25, 0.3301], ["Se", "2e", 0.8826, 0.25, 0.8356]], "relaxed_in": "r²SCAN+rVV10", "before_relaxation": {"source": "a calculated one from the Alexandria database", "space_group": "P2_1/m", "cell": {"a": 7.93, "b": 4.672, "c": 9.173, "beta": 97.16}, "sites": [["Tl", "2e", 0.0853, 0.25, 0.3813], ["Tl", "2e", 0.2562, 0.25, 0.9713], ["Hg", "2e", 0.5653, 0.25, 0.6677], ["Te", "2e", 0.6441, 0.25, 0.3387], ["Se", "2e", 0.8699, 0.25, 0.8332]]}}, "values": {"formation_energy_eV_per_atom": -0.322, "energy_above_hull_meV_per_atom": 5, "cohesive_energy_eV_per_atom": 2.45, "band_gap_eV": 0.53, "gap_is_direct": false, "least_direct_gap_eV": 0.7, "density_g_per_cm3": 8.72, "volume_Å3_per_atom": 31.06, "magnetic_order": "none", "formation_energy_with_spin_orbit_eV_per_atom": -0.28, "band_gap_with_spin_orbit_eV": 0.52, "least_direct_gap_with_spin_orbit_eV": 0.61, "dimensions_of_bonding": 3, "is_polar": false, "nearest_neighbours_Å": {"Hg–Se": 2.64, "Hg–Te": 2.83, "Tl–Se": 3.06}, "neighbours": {"Tl1": "2 Se at 3.06 Å (98° apart), 1 Te at 3.38 Å, 2 Tl at 3.42 Å and 2 Hg at 3.54 Å [2 more Te at 3.86 Å]", "Tl2": "3 Se (1 at 3.14 and 2 at 3.15 Å) and 2 Te at 3.71 Å [1 more Te at 3.91 Å]", "Hg": "1 Se at 2.64 Å, 3 Te (2 at 2.83 and 1 at 3.08 Å) and 2 Tl at 3.54 Å [HgSeTe₃ tetrahedron, angles 100 to 118°]", "Te": "3 Hg (2 at 2.83 and 1 at 3.08 Å) and 3 Tl (1 at 3.38 and 2 at 3.71 Å)", "Se": "1 Hg at 2.64 Å and 5 Tl (2 at 3.06, 1 at 3.14 and 2 at 3.15 Å)"}, "shortest_distances_of_other_pairs_Å": {"Hg–Hg": 3.82}, "lowest_mixture_of_other_formulas": [{"formula": "Tl2Hg3Te4", "space_group": "C2/c", "share_of_atoms": 0.45, "formation_energy_eV_per_atom": -0.239, "structure_is_from": "the Materials Project"}, {"formula": "Tl2Se", "space_group": "P3", "share_of_atoms": 0.4, "formation_energy_eV_per_atom": -0.424, "structure_is_by_analogy": true}, {"formula": "Tl2Hg3Se4", "space_group": "C2/c", "share_of_atoms": 0.15, "formation_energy_eV_per_atom": -0.333, "structure_is_from": "the Materials Project"}], "energy_above_that_mixture_meV_per_atom": 5}, "notes_on_the_results": {"notes": ["With a gap as narrow as this crystal's, r²SCAN+rVV10 can put the wrong valley lowest, as it does in Ge.", "Through its 1 Te and 2 Se, Tl1 shares edges with 3 Tl, and corners with 4 Tl (Tl–Se–Tl 98 to 162°) and 5 Hg. Through its 2 Te and 3 Se, Tl2 shares edges with 7 Tl and 1 Hg, and corners with 2 Tl (Tl–Se–Tl 162°) and 7 Hg. Through its 3 Te and 1 Se, Hg shares edges with 1 Tl and 2 Hg, and corners with 12 Tl and 2 Hg (Hg–Te–Hg 109°).", "The formation energy is relative to hcp Tl, solid Hg, trigonal Te and trigonal Se.", "No moments survive from a start with parallel spins.", "The band gap is indirect, from a point near k = (0.18, 0, 0.07) to the zone-boundary point k = (0, 0, 0.5). The least direct gap lies at a point near k = (0.08, 0, 0.27). Here k is in the reciprocal axes of the conventional cell.", "Spin–orbit coupling changes the gap by at most a third, and on average narrows the direct gaps by under a third of the least one, so the bands are taken not to be inverted by it."], "on_the_method": {"known_error": "On compounds with a large volume per atom in our tests, it missed measured formation enthalpies by 0.06 eV per atom and volumes by 1.7% on average. Its competing phases and elements may have used any of our builds. Put on one zero, their energies agreed within 0.13 meV per atom in nine of ten, but about one magnetic run in fifty ended in another state."}}, "run_times": {"relaxation_and_ground_state": ["The learned potential PET-MAD, first guess at the structure, which DFT may not use (10 atoms): 14 s on 4 vCPUs (AMD EPYC).", "Our DFT code, r²SCAN+rVV10 single point, 2 runs (10 atoms): 15 s (48 k-points) and 37 s (32 k-points, spin-polarised) on 4 vCPUs (Intel Xeon).", "Our DFT code, r²SCAN+rVV10 single point (10 atoms, 144 k-points): 12 s on 16 vCPUs (Intel Xeon).", "Our DFT code, r²SCAN+rVV10 relaxation, 2 runs (10 atoms): 14 s (120 k-points, 2 steps) and 27 s (72 k-points, 9 steps) on 16 vCPUs (Intel Xeon).", "Our DFT code, r²SCAN+rVV10 single point with band energies, 3 runs (10 atoms, 80 k-points): from 10 s (bands at 30 k-points) to 22 s (bands at 137 k-points) on 16 vCPUs (Intel Xeon), summing to 49 s.", "Our DFT code, r²SCAN+rVV10+SOC single point with band energies, 2 runs (10 atoms, 48 k-points): 22 s (bands at 16 k-points) and 29 s (with a search for the band edges over many further k-points) on 16 vCPUs (Intel Xeon).", "Together these used 45 vCPU-minutes."]}}